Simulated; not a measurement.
{"formula": "Fe3PtP8", "space_group": "P2/m", "property": "Bader charges", "method": {"name": "r²SCAN, with Bader's analysis of the density", "program": "our DFT code", "known_error": "In our tests on over 100 crystals, our DFT code's and VASP's mean charges of an element differed by 0.01 e in the median, and by about 0.3 e at most, in perchlorates, where our DFT code's match a calculation with all the electrons."}, "notes": ["Sites are numbered by element in the order of the structure's list, and are given only where an element's atoms differ by 0.05 e or more.", "A Bader charge is not an oxidation state: in a salt it's usually smaller, and in an alloy it also counts how the atoms share the space.", "Our own script averages the atoms' charges, and gives any maximum of the density on a bond between two like atoms of a non-metal or metalloid to those atoms.", "Electrons between the atoms, as in an electride, count as an atom's unless the density has a maximum there.", "The values leave out spin–orbit coupling.", "The remaining notes are on the crystal's structure and ground state.", "r²SCAN puts the magnetic metals Cr, Fe and Co too low in energy beside many of their compounds, so one that has been made can seem unstable, most of all where that element is among its competing phases.", "r²SCAN can give a metal moments that are too large, or that the real one lacks, and can choose the wrong order."], "caution": "The crystal's structure or ground state is in some doubt; see the notes after the results.", "structure": {"cell": {"a": 4.925, "b": 2.902, "c": 11.373, "beta": 90.12}, "sites": [["Fe", "1a", 0, 0, 0], ["Fe", "2n", 0.4956, 0.5, 0.7527], ["Pt", "1c", 0, 0, 0.5], ["P", "2m", 0.1755, 0, 0.6975], ["P", "2m", 0.1808, 0, 0.1816], ["P", "2n", 0.3252, 0.5, 0.9362], ["P", "2n", 0.3495, 0.5, 0.428]], "relaxed_in": "r²SCAN", "starting_structure": "a guess, made by putting other elements into a structure that a learned potential had relaxed, and scaling its cell"}, "values": {"mean_charges_e": {"Fe": 0.39, "Pt": -0.2, "P": -0.12}, "charges_of_unlike_sites_e": {"P1": -0.12, "P2": -0.2, "P3": -0.2, "P4": 0.02}, "mean_basin_volumes_Å3": {"Fe": 9.7, "Pt": 16.1, "P": 14.7}}, "ground_state": {"method": "r²SCAN", "program": "our DFT code", "energy_above_hull_meV_per_atom": 91, "magnetic_order": "antiferromagnetic", "kind_of_order_is_decided_in_this_method": false}, "notes_on_the_results": {"notes": ["The remaining notes are on the crystal's structure and ground state.", "The magnetic order is undecided, since the lowest states are too close to rank with confidence."]}, "run_times": {"this_property": ["Our DFT code, r²SCAN single point with Bader charges (12 atoms, 504 k-points, spin-polarised): 64 s on 16 vCPUs (AMD EPYC)."]}}